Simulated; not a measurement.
{"formula": "TaCoP", "space_group": "P2_1/m", "property": "plasma frequency and Fermi velocity", "method": {"name": "r²SCAN", "program": "The DFT code and BoltzTraP2 26.3.1", "known_error": "In our tests on 28 metals, its plasma frequencies missed the measured ones by 13% in the median and were mostly too high, most of all in the magnets Fe and FeSn, at 1.7 and 2.6 times the measured."}, "notes": ["BoltzTraP2 interpolated the bands from 5310 irreducible k-points. The sums over the Fermi surface are at 300 K, without spin–orbit coupling. The plasma frequency is Drude's, unscreened. All electrons are taken to have one mean free path λ, which isn't calculated. Correlations that make electrons heavier are left out.", "These are the figures of the magnetic order that is given, and can change much with that order.", "The remaining notes are on the crystal's structure and ground state.", "r²SCAN puts the magnetic metals Cr, Fe and Co too low in energy beside many of their compounds, so one that has been made can seem unstable, most of all where that element is among its competing phases."], "caution": "The crystal's structure or ground state is in some doubt; see the notes after the results.", "values": {"plasma_frequency_eV": 1.93, "rms_fermi_velocity_1e5_m_per_s": 1.72, "resistivity_times_mean_free_path_1e-16_ohm_m2": 24.8, "lowest_plasma_frequency_eV": 1.79, "highest_plasma_frequency_eV": 1.99, "resistivity_times_mean_free_path_along_best_axis_1e-16_ohm_m2": 23.2, "resistivity_times_mean_free_path_along_worst_axis_1e-16_ohm_m2": 27.8, "spin_polarisation_of_current_percent": 23}, "structure": {"cell": {"a": 6.041, "b": 3.59, "c": 10.394, "beta": 90.39}, "sites": [["Ta", "2e", 0.026, 0.25, 0.1155], ["Ta", "2e", 0.1482, 0.25, 0.4225], ["Ta", "2e", 0.5274, 0.25, 0.2116], ["Co", "2e", 0.1339, 0.25, 0.704], ["Co", "2e", 0.5126, 0.25, 0.5872], ["Co", "2e", 0.6461, 0.25, 0.9562], ["P", "2e", 0.275, 0.25, 0.9183], ["P", "2e", 0.7264, 0.25, 0.4129], ["P", "2e", 0.7717, 0.25, 0.7484]], "relaxed_in": "r²SCAN", "starting_structure": "a calculated one from the Alexandria database"}, "ground_state": {"method": "r²SCAN", "program": "dft", "energy_above_hull_meV_per_atom": 40, "magnetic_order": "ferromagnetic", "kind_of_order_is_decided_in_this_method": false}, "notes_on_the_results": {"notes": ["The plasma frequency is 1.99 eV at 28° from a, 1.98 along b and 1.79 along [101], with a root mean square of 1.93.", "The resistivity times λ is 23.2 × 10⁻¹⁶ Ω m² along b, 23.9 at 19° from [10−1] and 27.8 at 10° from [101], with a harmonic mean of 24.8.", "The mean plasma frequency is 1.51 eV for the majority spin and 1.20 eV for the minority spin, which add in squares. In these sums the two spins have 0.33 and 0.27 states per eV and atom, with root-mean-square velocities of 1.82 and 1.60 × 10⁵ m/s. With one relaxation time, the current's spin polarisation is 23%, in favour of the majority spin.", "The remaining notes are on the crystal's structure and ground state.", "The crystal lies 40 meV per atom above another structure of this formula, one from the Materials Project in space group Pnma.", "The magnetic order is undecided, since the lowest states are too close to rank with confidence. DFT often gives a metal weak moments that the real one lacks, so this one's may not be real."]}, "run_times": {"this_property": ["r²SCAN single point with band energies, 23 runs (18 atoms, 392 k-points, spin-polarised): from 81 s (bands at 335 k-points) to 3.1 min (bands at 320 k-points) on 16 vCPUs (Intel Xeon), summing to 48 min.", "BoltzTraP2, band interpolation and Boltzmann transport, 4 runs (18 atoms, 15 bands): from 3 s (104 irreducible k-points) to 15 s (1,836 irreducible k-points) on 4 vCPUs (AMD EPYC), summing to 27 s.", "BoltzTraP2, band interpolation and Boltzmann transport (18 atoms, 15 bands, 5,310 irreducible k-points): 72 s on 32 vCPUs (Intel Xeon).", "Together these used 14 vCPU-hours."]}}